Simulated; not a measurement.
{"formula": "Y2ZrNi9", "space_group": "R-3m", "property": "magnetic moments under pressure", "method": {"name": "r²SCAN, from cells of slightly less and more volume with the shape and atoms relaxed, at 0 K", "program": "dft", "known_error": "In our tests of r²SCAN on three strongly magnetic metals, the net moment's fall with pressure was within 12% of the measured one in two of them, but three times too small in YFe₂, and in 29 crystals whose d ln m/d ln V was 1 or more, another meta-GGA found no magnetic order in half, and typically differed by a factor of two in the rest."}, "caution": "The crystal's structure or ground state is in some doubt; see the notes after the results.", "structure": {"cell": {"a": 4.856, "c": 24.185}, "sites": [["Y", "6c", 0, 0, 0.1373], ["Zr", "3a", 0, 0, 0], ["Ni", "3b", 0, 0, 0.5], ["Ni", "6c", 0, 0, 0.3335], ["Ni", "18h", 0.1662, 0.8338, 0.2529]], "relaxed_in": "r²SCAN", "starting_structure": "a calculated one from the Alexandria database"}, "values": {"log_moment_slope_with_log_volume": 4.69, "hydrostatic_bulk_modulus_GPa": 155}, "ground_state": {"method": "r²SCAN", "program": "dft", "energy_above_hull_meV_per_atom": 52, "magnetic_order": "ferromagnetic", "kind_of_order_is_decided_in_this_method": false}, "notes_on_the_results": {"notes": ["With 2% less and more volume (steps of 0.02 in ln V), and the shape and atoms relaxed, in the same magnetic order, the pressure changes by +3.24 and −2.96 GPa, which is a bulk modulus of 155 GPa. Each 1% of volume changes a by 0.32% and c by 0.35%.", "The integral of the spin density's size, which is 0.23 μB per atom, changes by −9.53% when squeezed and by +9.22% when stretched, so d ln m/d ln V is 4.69. The net moment changes by −0.118 and +0.105 μB per formula unit.", "The remaining notes are on the crystal's structure and ground state.", "The magnetic order is undecided, since the lowest states are too close to rank with confidence. DFT often gives a metal weak moments that the real one lacks, so this one's may not be real."]}, "run_times": {"this_property": ["r²SCAN relaxation in a fixed cell, 5 runs (12 atoms, 500 k-points, spin-polarised): from 19 s (1 step) to 68 s (4 steps) on 16 vCPUs (Intel Xeon), summing to 3.0 min."]}}